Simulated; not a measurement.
{"formula": "Pu2BrCl3", "space_group": "C2/m", "property": "magnetic ordering temperature, exchange couplings and magnons", "method": {"name": "r²SCAN+U (U = 1 eV on Pu) fit to collinear orders' energies, with a classical Monte Carlo", "program": "The DFT code and UppASD 6.0.2", "known_error": "Our tests had too few crystals with such spins to give its error."}, "notes": ["The couplings are from the energies of collinear orders, with the relaxed crystal held. 24 runs were made, in cells of up to 24 atoms. The k-meshes have 24 to 54 points.", "The Curie–Weiss temperature is much rougher than an ordering temperature, and can have the wrong sign where couplings compete.", "With the same couplings, quantum spins S would have mean-field and Curie–Weiss temperatures (S + 1)/S times as large as these classical ones.", "With a U the couplings and magnons may still be too strong. Classical spins order too low, which can hide that in the temperature.", "An element's sites are numbered as they come in the structure.", "The remaining notes are on the crystal's structure and ground state.", "In our tests, r²SCAN+U put plutonium's dihalides, Pu₂Cl₅ and Pu₂Br₅ 40 to 110 meV per atom below mixtures of the metal and the trihalide. That is doubtful, since a study of the phase diagram of Pu and PuCl₃ found no lower chloride (Los Alamos report LADC-5728).", "The ground state's two gaps alone don't show whether spin–orbit coupling has inverted the bands.", "With spin–orbit coupling a gap in r²SCAN+U is usually too narrow, unless the bands are inverted, so it needn't be nearer the real one than the gap without.", "r²SCAN+U can choose the wrong magnetic order, or give one to a crystal that really has none."], "caution": "The crystal's structure or ground state is in some doubt; see the notes after the results.", "structure": {"cell": {"a": 17.267, "b": 4.466, "c": 12.234, "beta": 120.56}, "sites": [["Pu", "4i", 0.1216, 0, 0.4335], ["Pu", "4i", 0.3659, 0, 0.14], ["Br", "4i", 0.0858, 0, 0.6663], ["Cl", "4i", 0.1726, 0, 0.0283], ["Cl", "4i", 0.277, 0, 0.4042], ["Cl", "4i", 0.4423, 0, 0.7468]], "relaxed_in": "r²SCAN+U (U = 1 eV on Pu)", "starting_structure": "a calculated one from the Alexandria database"}, "values": {"curie_temperature_K": null}, "ground_state": {"method": "r²SCAN+U", "program": "dft", "energy_above_hull_meV_per_atom": 39, "magnetic_order": "ferromagnetic"}, "notes_on_the_results": {"notes": ["Because of the f moments of Pu, none of the figures below is given as a value.", "They are fitted to E = −Σ J e·e over pairs of unit vectors, so a positive J favours parallel spins. There are 16 couplings, out to 8.1 Å, which take in those of longer bonds. Of the couplings, 8 are too small to tell from none, and taken as none. The fit has no separate term for 3 bonds within that reach, the shortest at 7.66 Å, so their couplings are either missing or taken in by others. The fit misses the energies by 0.20 meV per spin, where those energies span 21 meV per spin. With only 7 of the couplings it misses by 0.25, so the others may be standing in for something else, and the results are rough. The spins are Pu1 6.0 and Pu2 6.0 μB, by the orders' net moments. Spin–orbit coupling is left out, and the functional describes the f moments of Pu badly, so what follows may be far from the truth.", "The chief couplings in meV, each with the first atom's number of such neighbours: Pu2–Pu2 +6.28 (2 at 4.34 Å), +6.34 (2 at 4.47 Å); Pu1–Pu1 +4.16 (2 at 4.47 Å), +3.38 (2 at 4.47 Å), +1.52 (1 at 5.22 Å); Pu1–Pu2 +3.71 (2 at 4.61 Å), +1.23 (2 at 5.58 Å), +0.29 (1 at 6.79 Å).", "All of one atom's couplings add up to: Pu1 +26.8, Pu2 +35.4 meV.", "In the model this order is stable against every small turn, so no spiral, canting or other order lies lower.", "In a classical Monte Carlo (UppASD) it orders at 82 K, against 124 K in mean field. The Curie–Weiss temperature is +120 K for these classical spins.", "Magnons, by UppASD's linear spin-wave theory without anisotropy: their band is 17 meV wide, and the stiffness D of ħω = Dq² is 32 meV Å², the geometric mean of three principal values that run from 15 to 51. That is an exchange stiffness A of 0.76 pJ/m.", "The remaining notes are on the crystal's structure and ground state.", "Started from a learned potential's guess instead, DFT relaxes the crystal into another form, with space group C2/m and 28.96 Å³ per atom, which is 53 meV per atom lower, and which the energy above the hull doesn't count.", "The lowest calculated mixture of competing phases rests on the fitted energy of Pu, with which that metal's compounds can be off by 1 eV for each of its atoms. Alloys and other metal-rich compounds of Pu are left out in r²SCAN+U, and one of them might lower the mixture.", "The ground state's moments on plutonium are the spins alone, without the orbital moments that spin–orbit coupling brings. The real moments on plutonium, and their order, may be quite different, or they may vanish."]}, "run_times": {"this_property": ["r²SCAN+U single point, 5 runs (12 atoms, 54 k-points, spin-polarised): 4.8 to 6.8 min each on 4 vCPUs (Intel Xeon), summing to 28 min.", "r²SCAN+U single point, 19 runs (24 atoms, spin-polarised): from 63 s (24 k-points) to 5.4 min (30 k-points) on 16 vCPUs (Intel Xeon), summing to 46 min.", "UppASD, classical Heisenberg Monte Carlo temperature scan with the model's ground state and spin waves (4 spins and 19 couplings per cell, supercells of some thousands of spins): 16 s on 16 vCPUs (AMD EPYC).", "Together these used 14 vCPU-hours."]}}